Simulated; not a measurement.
{"series": "Knocking atoms off fluorinated monoclinic HfO₂(-111), with 18.3 F per nm², along the normal", "what_changes": "the kicked atoms", "about": "These values are gathered from the members' own records, and the series may have further members that aren't given here. A pair of members is compared in the methods that have both. The methods disagree on it if two put it in opposite orders, each by more than any stated margin, and it's otherwise too close to tell if one is within that margin. Signs are counted likewise. A percentage is null where the mean size is within the margin. Agreement between methods doesn't show that they're right.", "quantities": [{"quantity": "the least kick that takes it off, in eV", "methods_and_checks": ["Molecular dynamics in r²SCAN in VASP, on few k-points, with each threshold found to within 3%. Where surfaces are compared, each has one site, chosen for its few bonds to the host, and beside a foreign atom if any is. It needn't be the easiest site. A group's atoms all get the same velocity, and the threshold for a recoil of just one of them could be quite different. A sample was searched again in other functionals. Three thresholds in r²SCAN were checked against electron-beam damage. A threshold's largest part is the energy to free an atom, which was checked by 24 elements' cohesive energies, without zero-point or spin–orbit terms. In r²SCAN those are a mean of 0.36 eV (6%) off, and the differences between elements 0.51 eV (25%), of which 94% have the right sign. The three thresholds meet the marks that were set beforehand, and those differences miss theirs, of 20%. Neither check has a surface of this sort, so it's unchecked."], "members": [{"member": "F from atom 123, with 2 bonds to Hf", "r²SCAN": 8.26}, {"member": "F from atom 129, with 1 bond to Hf", "r²SCAN": 7.59}, {"member": "HfF from atom 102, with 7 bonds to F, Hf and O", "note": "HfF₂O leaves. Its own record lists doubts.", "r²SCAN": 21.7}, {"member": "HfF from atom 105, with 8 bonds to F and O", "note": "HfF₃ leaves. Its own record lists doubts.", "r²SCAN": 12.2}, {"member": "HfF from atom 111, with 7 bonds to F and O", "note": "HfF₃ leaves. Its own record lists doubts.", "r²SCAN": 13.5}, {"member": "HfF from atom 96, with 8 bonds to F, Hf and O", "note": "HfF₂O leaves. It probably has to squeeze past another atom. Its own record lists doubts.", "r²SCAN": 21.7}, {"member": "HfF₅ from atom 111, with 10 bonds to Hf and O", "note": "HfF₄ leaves. Its own record lists doubts.", "r²SCAN": 11.2}, {"member": "O from atom 108, with 3 bonds to Hf", "r²SCAN": 11.1}, {"member": "O from atom 90, with 4 bonds to Hf", "note": "It probably has to squeeze past another atom.", "r²SCAN": 18.6}]}, {"quantity": "the frozen removal energy, in eV", "methods_and_checks": ["In VASP, on few k-points. The energy to take the kicked atoms far away with every atom frozen, theirs and the slab's, as single points on the r²SCAN structure. The slab and the free atoms are each neutral, and each the lowest that a few starting spins led to. The other methods start from r²SCAN's electronic states, and only rVV10 has long-range dispersion. Nothing relaxes, so it's more than a desorption energy. It can't be measured."], "members": [{"member": "F from atom 123, with 2 bonds to Hf", "r²SCAN": 7.25, "r²SCAN+rVV10": 7.34, "PBEsol": 7.49, "RPBE": 6.71, "HSE06": 7.0}, {"member": "F from atom 129, with 1 bond to Hf", "r²SCAN": 7.15, "r²SCAN+rVV10": 7.22, "PBEsol": 7.45, "RPBE": 6.79, "HSE06": 6.9}, {"member": "HfF from atom 102, with 7 bonds to F, Hf and O", "note": "Its own record lists doubts.", "r²SCAN": 19.29, "r²SCAN+rVV10": 19.74, "PBEsol": 19.13, "RPBE": 16.54, "HSE06": 19.04}, {"member": "HfF from atom 105, with 8 bonds to F and O", "note": "Its own record lists doubts.", "r²SCAN": 20.39, "r²SCAN+rVV10": 20.82, "PBEsol": 19.66, "RPBE": 17.39, "HSE06": 20.72}, {"member": "HfF from atom 111, with 7 bonds to F and O", "note": "Its own record lists doubts.", "r²SCAN": 20.27, "r²SCAN+rVV10": 20.67, "PBEsol": 19.78, "RPBE": 17.59, "HSE06": 20.13}, {"member": "HfF from atom 96, with 8 bonds to F, Hf and O", "note": "Its own record lists doubts.", "r²SCAN": 19.72, "r²SCAN+rVV10": 20.2, "PBEsol": 19.55, "RPBE": 16.87, "HSE06": 19.48}, {"member": "HfF₅ from atom 111, with 10 bonds to Hf and O", "note": "Its own record lists doubts.", "r²SCAN": 19.29, "r²SCAN+rVV10": 20.03, "PBEsol": 18.27, "RPBE": 14.98, "HSE06": 18.88}, {"member": "O from atom 108, with 3 bonds to Hf", "r²SCAN": 9.9, "r²SCAN+rVV10": 10.01, "PBEsol": 10.17, "RPBE": 9.03, "HSE06": 9.54}, {"member": "O from atom 90, with 4 bonds to Hf", "r²SCAN": 9.63, "r²SCAN+rVV10": 9.76, "PBEsol": 9.84, "RPBE": 8.66, "HSE06": 9.24}], "agreement": {"margin": 0.1, "all methods": {"on_each_member's_sign": {"agree": 9, "disagree": 0}, "on_each_pair's_order": {"agree": 33, "disagree": 2, "too_close_to_tell": 1}}, "r²SCAN+rVV10 against r²SCAN": {"on_each_member's_sign": {"agree": 9, "disagree": 0}, "on_each_pair's_order": {"agree": 34, "disagree": 0, "too_close_to_tell": 2}, "mean_difference": 0.322, "mean_absolute_difference_as_percent_of_the_mean_size": 2.2, "mean_absolute_difference_in_changes_between_members_as_percent_of_their_mean_size": 4.0}, "PBEsol against r²SCAN": {"on_each_member's_sign": {"agree": 9, "disagree": 0}, "on_each_pair's_order": {"agree": 33, "disagree": 1, "too_close_to_tell": 2}, "mean_difference": -0.172, "mean_absolute_difference_as_percent_of_the_mean_size": 2.7, "mean_absolute_difference_in_changes_between_members_as_percent_of_their_mean_size": 8.3}, "RPBE against r²SCAN": {"on_each_member's_sign": {"agree": 9, "disagree": 0}, "on_each_pair's_order": {"agree": 33, "disagree": 1, "too_close_to_tell": 2}, "mean_difference": -2.04, "mean_absolute_difference_as_percent_of_the_mean_size": 13.8, "mean_absolute_difference_in_changes_between_members_as_percent_of_their_mean_size": 23.8}, "HSE06 against r²SCAN": {"on_each_member's_sign": {"agree": 9, "disagree": 0}, "on_each_pair's_order": {"agree": 34, "disagree": 0, "too_close_to_tell": 2}, "mean_difference": -0.218, "mean_absolute_difference_as_percent_of_the_mean_size": 2.0, "mean_absolute_difference_in_changes_between_members_as_percent_of_their_mean_size": 3.2}}}]}